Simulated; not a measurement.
{"formula": "Sr2MgSe3", "space_group": "Pnma", "property": "orbital make-up of the electronic states", "method": {"name": "r²SCAN+rVV10, with Löwdin's projections of the states", "program": "our DFT code", "known_error": "In our tests on 61 crystals, our DFT code and VASP agreed within 0.05 eV on a centre and 1 point on a share nine times in ten, but another choice of orbitals often changes a share by 10 to 60% of itself, and typically moves a centre by 0.1 eV, or by 0.3 for an early metal's d and 0.7 for a metal's p."}, "notes": ["Our DFT code projects the states on free atoms' orbitals, made orthogonal by Löwdin's method, and our own script averages over energy, so counts and shares are approximate.", "A shell's centre is the mean energy of the middle 80% of its filled states, over all its element's atoms, and its marks are the means around their 10% and 90% points. Its count includes its share of the bonds, so a formally empty shell has one too.", "Energies are from the valence-band top, and states are counted down to −17 eV. A shell may have gaps between its marks, so its centre is a mean and needn't be a level. Weight in a distant band can pull a mark far out, and the centre too.", "The shares of the highest filled and the lowest empty state are means over any states that are degenerate with them. Those within 0.3 eV can differ, since a flatter band nearby can outweigh that state.", "The rest of the states lies in shells that aren't named, such as most elements' outer s, or in no orbital, as between the atoms. Most metals' empty p shells aren't projected on, so their neighbours' counts and shares take in part of that weight.", "The empty d shell of Sr is projected on for the shares, and not for the counts.", "The d shell of Sr is wide enough to take in part of the neighbours' states, so its weight in the filled states can be too high.", "These states are calculated without spin–orbit coupling, which would split Se 4p.", "The remaining notes are on the crystal's structure and ground state.", "The gap in r²SCAN+rVV10 is typically 20 to 30% too narrow, by our tests."], "structure": {"cell": {"a": 8.917, "b": 4.284, "c": 17.207}, "sites": [["Sr", "4c", 0.0823, 0.25, 0.2161], ["Sr", "4c", 0.2276, 0.25, 0.9564], ["Mg", "4c", 0.1161, 0.25, 0.6293], ["Se", "4c", 0.0272, 0.25, 0.404], ["Se", "4c", 0.1787, 0.25, 0.774], ["Se", "4c", 0.3768, 0.25, 0.5724]], "relaxed_in": "r²SCAN+rVV10", "starting_structure": "a calculated one from the Alexandria database"}, "values": {"filled_shells": {"Se 4p": {"electrons_per_atom": 5.4, "centre_eV": -1.57, "lower_mark_eV": -3.0, "upper_mark_eV": -0.5}}, "shares_within_0.3_eV_of_the_valence_band_top_percent": {"Se 4p": 93, "Sr 4d": 5, "the rest": 2}, "shares_within_0.3_eV_of_the_conduction_band_bottom_percent": {"Sr 4d": 84, "Se 4p": 4, "the rest": 12}, "shares_of_the_highest_filled_state_percent": {"Se 4p": 96, "Sr 4d": 2, "the rest": 2}, "shares_of_the_lowest_empty_state_percent": {"Sr 4d": 88, "Se 4p": 1, "the rest": 11}}, "ground_state": {"method": "r²SCAN+rVV10", "program": "our DFT code", "energy_above_hull_meV_per_atom": 55, "magnetic_order": "none"}, "run_times": {"this_property": ["Our DFT code, r²SCAN+rVV10 single point with density of states, 2 runs (24 atoms, 54 k-points, 364-point k-mesh for the density of states): 67 s to 1.8 min each on 16 vCPUs (AMD EPYC).", "Of these, the runs added for the analysis of the shells (methods run: r²SCAN+rVV10) used 29 vCPU-minutes.", "Of these, the runs added for the analysis of the band edges (methods run: r²SCAN+rVV10) used 18 vCPU-minutes.", "A calculation may also rest on runs that weren't added for it."]}}